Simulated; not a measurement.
{"formula": "NbFeSn2", "space_group": "I4mm", "property": "Bader charges", "method": {"name": "r²SCAN, with Bader's analysis of the density", "program": "our DFT code", "known_error": "In our tests on over 100 crystals, our DFT code's and VASP's mean charges of an element differed by 0.01 e in the median, and by about 0.3 e at most, in perchlorates, where our DFT code's match a calculation with all the electrons."}, "notes": ["Sites are numbered by element in the order of the structure's list, and are given only where an element's atoms differ by 0.05 e or more.", "A Bader charge is not an oxidation state: in a salt it's usually smaller, and in an alloy it also counts how the atoms share the space.", "Our own script averages the atoms' charges, and gives any maximum of the density on a bond between two like atoms of a non-metal or metalloid to those atoms.", "Electrons between the atoms, as in an electride, count as an atom's unless the density has a maximum there.", "The values leave out spin–orbit coupling.", "The remaining notes are on the crystal's structure and ground state.", "r²SCAN puts the magnetic metals Cr, Fe and Co too low in energy beside many of their compounds, so one that has been made can seem unstable, most of all where that element is among its competing phases.", "A non-collinear magnetic order, of which none was calculated, may be lower.", "r²SCAN can give a metal moments that are too large, or that the real one lacks, and can choose the wrong order."], "caution": "The crystal's structure or ground state is in some doubt; see the notes after the results.", "structure": {"cell": {"a": 3.156, "c": 15.864}, "sites": [["Nb", "2a", 0, 0, 0], ["Fe", "2a", 0, 0, 0.4074], ["Sn", "2a", 0, 0, 0.6248], ["Sn", "2a", 0, 0, 0.808]], "relaxed_in": "r²SCAN", "starting_structure": "a calculated one from the Alexandria database"}, "values": {"mean_charges_e": {"Nb": 0.67, "Fe": -0.34, "Sn": -0.17}, "charges_of_unlike_sites_e": {"Sn1": -0.28, "Sn2": -0.05}, "mean_basin_volumes_Å3": {"Nb": 16.0, "Fe": 14.1, "Sn": 24.4}}, "ground_state": {"method": "r²SCAN", "program": "our DFT code", "energy_above_hull_meV_per_atom": 126, "magnetic_order": "antiferromagnetic"}, "notes_on_the_results": {"notes": ["The remaining notes are on the crystal's structure and ground state.", "In its magnetic order, a distortion strains the crystal by up to 1.2%, which is averaged out in the structure that is given."]}, "run_times": {"this_property": ["Our DFT code, r²SCAN single point with Bader charges (8 atoms, 576 k-points, spin-polarised): 56 s on 16 vCPUs (Intel Xeon)."]}}